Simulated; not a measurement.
{"formula": "Mg9V10O24", "space_group": "P-1", "property": "band gap and magnetic moments under pressure", "method": {"name": "r²SCAN+U (U = 1 eV on V), from cells of slightly less and more volume with the shape and atoms relaxed, at 0 K", "program": "dft", "known_error": "In our tests of r²SCAN on nine mostly stiff crystals without moments, the gap's dE/d ln V was on average 1.0 eV from the measured one and its dE/dP 7 meV per GPa, though a soft crystal's error per GPa can be many times that, and those tests say nothing of a magnet's slopes."}, "notes": ["The remaining notes are on the crystal's structure and ground state.", "In our tests on oxides, the gap in r²SCAN with a U missed measured ones by 0.5 eV on average, and was about as often too wide as too narrow.", "r²SCAN+U can choose the wrong magnetic order, or give one to a crystal that really has none.", "With a U, an order of the d orbitals can distort a crystal far more than it really does."], "caution": "Some of these results are doubtful; see the notes after them.", "values": {"gap_slope_with_pressure_meV_per_GPa": -5.4, "gap_slope_with_log_volume_eV": 0.92, "least_direct_gap_slope_with_log_volume_eV": 0.93, "log_moment_slope_with_log_volume": 0.25, "hydrostatic_bulk_modulus_GPa": 170}, "structure": {"cell": {"a": 5.892, "b": 5.907, "c": 15.024, "alpha": 89.11, "beta": 89.5, "gamma": 60.28}, "sites": [["Mg", "1a", 0, 0, 0], ["Mg", "1c", 0, 0.5, 0], ["Mg", "1d", 0.5, 0, 0], ["Mg", "2i", 0.1678, 0.6664, 0.5418], ["Mg", "2i", 0.1722, 0.6604, 0.7995], ["Mg", "2i", 0.4927, 0.0019, 0.8464], ["V", "1e", 0.5, 0.5, 0], ["V", "1f", 0.5, 0, 0.5], ["V", "2i", 0.1607, 0.6729, 0.1647], ["V", "2i", 0.1672, 0.1667, 0.6627], ["V", "2i", 0.3234, 0.835, 0.3376], ["V", "2i", 0.3262, 0.3466, 0.3373], ["O", "2i", 0.0019, 0.4702, 0.7473], ["O", "2i", 0.0085, 0.9808, 0.2569], ["O", "2i", 0.1604, 0.1708, 0.9158], ["O", "2i", 0.1714, 0.6626, 0.4107], ["O", "2i", 0.1777, 0.6641, 0.9301], ["O", "2i", 0.1929, 0.1593, 0.4179], ["O", "2i", 0.3342, 0.8313, 0.0842], ["O", "2i", 0.3382, 0.3307, 0.0798], ["O", "2i", 0.3394, 0.8537, 0.5844], ["O", "2i", 0.3498, 0.3097, 0.5879], ["O", "2i", 0.4641, 0.5144, 0.252], ["O", "2i", 0.4829, 0.0134, 0.2747]], "relaxed_in": "r²SCAN+U (U = 1 eV on V)", "starting_structure": "a calculated one from the Materials Project"}, "ground_state": {"method": "r²SCAN+U", "program": "dft", "energy_above_hull_meV_per_atom": 87, "band_gap_eV": 0.72, "magnetic_order": "ferrimagnetic"}, "notes_on_the_results": {"notes": ["With 2% less and more volume (steps of 0.02 in ln V), and the shape and atoms relaxed, in the same magnetic order, the pressure changes by +3.55 and −3.27 GPa, which is a bulk modulus of 170 GPa. Each 1% of volume changes a by 0.34%, b by 0.36% and c by 0.28%, and the angles too.", "The r²SCAN+U gap changes by −20 meV when squeezed and by +17 meV when stretched, so dE/d ln V is 0.92 eV and dE/dP is −5.4 meV per GPa.", "The gap stays direct, so the least direct gap has nearly the same slope.", "The integral of the spin density's size, which is 0.47 μB per atom, changes by −0.51% when squeezed and by +0.49% when stretched, so d ln m/d ln V is 0.25.", "A slope of under 1 eV in the volume is within the method's error, so even its sign is unsure.", "The remaining notes are on the crystal's structure and ground state.", "The crystal's relaxation began in space group C2/m with 43 atoms in the primitive cell, and didn't keep that symmetry.", "Against the structure on which the magnetic orders were first compared, the lowest one's relaxation strains the crystal by up to 1.2% and shifts atoms by up to 0.08 Å."]}, "run_times": {"this_property": ["r²SCAN+U relaxation in a fixed cell, 9 runs (43 atoms, 112 k-points, spin-polarised): from 1.8 min (1 step) to 7.8 min (6 steps) on 16 vCPUs (AMD EPYC), summing to 53 min.", "r²SCAN+U single point with band energies, 3 runs (43 atoms, 112 k-points, spin-polarised): from 93 s to 2.1 min (both of those: bands at 53 k-points) on 16 vCPUs (AMD EPYC), summing to 5.6 min.", "Together these used 16 vCPU-hours."]}}